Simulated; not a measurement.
{"formula": "LaBi3Cr4O12", "space_group": "Pm", "property": "band gap", "method": {"name": "HSE06, without phonons or spin–orbit coupling, but for the values that name the coupling", "program": "dft", "known_error": "In our tests on 44 magnetic insulators of 3d metals, HSE06 missed the measured gap, mostly an edge of absorption, by 0.7 eV on average, and was usually too wide."}, "notes": ["Excitations within a partly filled d shell can absorb light far below this gap.", "That is with the moments along c, and is only an estimate, since a magnet's band edges may be other states in the two methods.", "Coordinates of k are in the reciprocal axes of the conventional cell.", "The remaining notes are on the crystal's structure and ground state.", "r²SCAN+U can choose the wrong magnetic order, or give one to a crystal that really has none."], "values": {"band_gap_eV": 3.68, "gap_type": "indirect", "valence_top_at": "zone-boundary point k = (0, 0.5, 0.5)", "conduction_bottom_at": "zone-boundary point k = (0.5, 0.5, 0)", "least_direct_gap_eV": 3.76, "least_direct_gap_at": "zone-boundary point k = (0.5, 0.5, 0)", "band_gap_with_spin_orbit_eV": 3.25, "sizes_of_the_largest_moments_within_atomic_spheres_μB": {"Cr": 2.43}}, "structure": {"cell": {"a": 5.436, "b": 7.759, "c": 5.552, "beta": 90.21}, "sites": [["La", "1a", -0.0012, 0, -0.0051], ["Bi", "1a", 0.4836, 0, 0.5036], ["Bi", "1b", 0.496, 0.5, 0.4106], ["Bi", "1b", 0.9814, 0.5, 0.9097], ["Cr", "2c", 0.4892, 0.251, 0.9578], ["Cr", "2c", 0.991, 0.2511, 0.4571], ["O", "1a", 0.5596, 0, 0.9348], ["O", "1a", 0.9052, 0, 0.4442], ["O", "1b", 0.0765, 0.5, 0.4778], ["O", "1b", 0.4045, 0.5, 0.9861], ["O", "2c", 0.1971, 0.2137, 0.7487], ["O", "2c", 0.2852, 0.2069, 0.2511], ["O", "2c", 0.6967, 0.2925, 0.6659], ["O", "2c", 0.7868, 0.2913, 0.1631]], "relaxed_in": "r²SCAN+U (U = 1 eV on Cr)", "starting_structure": "a guess, made by putting other elements into another crystal's structure, and relaxing or resizing it with learned potentials"}, "ground_state": {"method": "r²SCAN+U", "program": "dft", "energy_above_hull_meV_per_atom": 18, "band_gap_eV": 2.62, "band_gap_with_spin_orbit_eV": 2.19, "magnetic_order": "antiferromagnetic"}, "notes_on_the_results": {"notes": ["The gap with spin–orbit coupling is HSE06's, less the 0.43 eV that the coupling takes from the gap in r²SCAN+U on this structure."]}, "run_times": {"this_property": ["HSE06 single point with band energies (20 atoms, 32 k-points, bands at 3 k-points, spin-polarised): 2.4 min on 16 vCPUs (AMD EPYC)."]}}